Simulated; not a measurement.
{"formula": "Sc2MgIn5", "space_group": "Amm2", "property": "relaxed structure and formation energy", "method": {"name": "r²SCAN", "program": "dft", "known_error": "On alloys and other crystals with few anions or none in our tests, it missed measured formation enthalpies by 0.05 eV per atom and volumes by 1.5% on average. Its competing phases and elements may have used any of our builds. Put on one zero, their energies agreed within 0.13 meV per atom in nine of ten, but about one magnetic run in fifty ended in another state."}, "notes": ["A learned potential took the relaxation's first steps, and DFT finished it. No distortion of lower symmetry was looked for, except any that an order of spins or orbitals brings, so the crystal may be unstable against one.", "The hull is built from a list of measured and predicted phases of these elements, in the same method. Most of those were relaxed by a learned potential and then loosely by DFT, which in a few left the potential's cell as it was.", "In our tests the cohesive energies of 22 transition metals missed by 0.4 eV per atom on average, and a compound carries its elements' errors in proportion.", "The states at the Fermi level are averaged over about 0.1 eV.", "A label such as Sc1 counts that element's sites, in the structure's order.", "The formation energy is relative to hcp Sc (ferromagnetic in r²SCAN, unlike the real metal; the moments lower that metal by about 40 meV per Sc atom), hcp Mg and tetragonal In."], "structure": {"cell": {"a": 5.214, "b": 6.42, "c": 10.739}, "sites": [["Sc", "2a", 0, 0, 0], ["Sc", "2b", 0.5, 0, 0.3238], ["Mg", "2a", 0, 0, 0.5016], ["In", "2b", 0.5, 0, 0.8286], ["In", "4d", 0, 0.2473, 0.7496], ["In", "4e", 0.5, 0.2427, 0.5749]], "relaxed_in": "r²SCAN", "before_relaxation": {"source": "a calculated one from the Open Quantum Materials Database", "space_group": "Amm2", "cell": {"a": 5.195, "b": 6.435, "c": 10.865}, "sites": [["Sc", "2a", 0, 0, 0], ["Sc", "2b", 0.5, 0, 0.3256], ["Mg", "2a", 0, 0, 0.5028], ["In", "2b", 0.5, 0, 0.8292], ["In", "4d", 0, 0.2497, 0.7501], ["In", "4e", 0.5, 0.2438, 0.5756]]}}, "values": {"formation_energy_eV_per_atom": -0.349, "energy_above_hull_meV_per_atom": 79, "cohesive_energy_eV_per_atom": 3.07, "band_gap_eV": 0.0, "states_at_fermi_level_per_eV_per_atom": 0.44, "unenhanced_sommerfeld_coefficient_mJ_per_K2_per_mol_of_atoms": 1.03, "density_g_per_cm3": 6.36, "volume_Å3_per_atom": 22.47, "magnetic_order": "none", "dimensions_of_bonding": 3, "is_polar": true, "nearest_neighbours_Å": {"Mg–In": 3.1, "Sc–In": 3.11, "In–In": 3.12}, "neighbours": {"Sc1": "10 In (2 at 3.12, 2 at 3.13 and 6 at 3.19 Å) and 2 Mg at 3.21 Å [anticuboctahedron]", "Sc2": "10 In at 3.11 to 3.21 Å and 2 Mg at 3.23 Å [anticuboctahedron]", "Mg": "8 In (2 at 3.10, 4 at 3.14 and 2 at 3.16 Å) and 4 Sc (2 at 3.21 and 2 at 3.23 Å) [anticuboctahedron]", "In1": "8 In (2 at 3.12, 2 at 3.14 and 4 at 3.17 Å) and 4 Sc (2 at 3.19 and 2 at 3.21 Å) [anticuboctahedron]", "In2": "2 Mg at 3.10 and 3.16 Å, 4 Sc (1 at 3.12, 1 at 3.13 and 2 at 3.17 Å) and 6 In at 3.17 to 3.24 Å [anticuboctahedron]", "In3": "4 Sc (1 at 3.11, 1 at 3.14 and 2 at 3.19 Å), 6 In at 3.12 to 3.30 Å and 2 Mg at 3.14 Å [anticuboctahedron]"}, "lowest_mixture_of_other_formulas": [{"formula": "ScIn3", "space_group": "Pm-3m", "share_of_atoms": 0.5, "formation_energy_eV_per_atom": -0.396, "structure_is_from": "the Materials Project"}, {"formula": "ScMgIn2", "space_group": "P4/mmm", "share_of_atoms": 0.5, "formation_energy_eV_per_atom": -0.439, "structure_is_from": "Alexandria"}], "energy_above_that_mixture_meV_per_atom": 68}, "notes_on_the_results": {"notes": ["The crystal lies 79 meV per atom above another structure of this formula, one built by analogy with a form of Sc₂CdIn₅, in space group Pbam. That structure has a formation energy of −0.428 eV per atom and 22.2 Å³ per atom, and is listed with 16 atoms in its primitive cell. On its own mesh of k-points, that structure's gap is zero in r²SCAN.", "No lower state came from starting with parallel or opposed spins."]}, "run_times": {"relaxation_and_ground_state": ["The learned potential PET-MAD, first guess at the structure, which DFT may not use (8 atoms): 11 s on 4 vCPUs (AMD EPYC).", "r²SCAN single point, 8 runs (8 atoms): from 15 s (192 k-points, light settings) to 33 s (192 k-points, spin-polarised, light settings) on 4 vCPUs (Intel Xeon), summing to 3.2 min.", "r²SCAN single point, 4 runs (16 atoms, spin-polarised, light settings): from 20 s to 33 s (both of those: 126 k-points) on 16 vCPUs (Intel Xeon), summing to 1.7 min.", "r²SCAN relaxation, 2 runs (8 atoms, 5 steps): 24 s (504 k-points) and 27 s (216 k-points) on 16 vCPUs (Intel Xeon).", "r²SCAN single point with band energies (8 atoms, 240 k-points, bands at 211 k-points): 7 s on 16 vCPUs (AMD EPYC).", "Together these used 57 vCPU-minutes."]}}